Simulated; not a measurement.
{"formula": "Au3GeP7", "space_group": "P2_1/m", "property": "electric field gradients and quadrupole couplings", "method": {"name": "r²SCAN", "program": "dft", "known_error": "These runs use's own PAW data, which differ from the ground state's."}, "notes": ["The gradients are for atoms at rest. Vzz is the tensor's principal value of largest size. A coupling is the size of eQVzz/h, for the isotope's tabulated quadrupole moment Q (Stone, IAEA, INDC(NDS)-0833, 2021). A site's number counts its element's sites in the structure's order.", "Spin–orbit coupling is left out, which can move the gradients at and beside Au. In our tests it moved some heavy elements' by next to nothing, and Bi's in Bi₂Se₃ by over half.", "At Ge, P1, P2, P3 and P4, a coarser mesh of k-points may change the gradient by up to a quarter, or by 0.04 × 10²¹ V/m² where it is small."], "caution": "Some of these results are doubtful; see the notes after them.", "structure": {"cell": {"a": 6.237, "b": 10.892, "c": 6.345, "beta": 108.16}, "sites": [["Au", "2e", 0.0674, 0.25, 0.3053], ["Au", "4f", 0.3122, 0.6064, 0.6904], ["Ge", "2e", 0.6956, 0.25, 0.9557], ["P", "2e", 0.2861, 0.25, 0.7163], ["P", "4f", 0.1686, 0.0794, 0.831], ["P", "4f", 0.2014, 0.5962, 0.2854], ["P", "4f", 0.283, 0.0884, 0.1944]], "relaxed_in": "r²SCAN", "starting_structure": "a guess, made by putting other elements into another crystal's structure, and relaxing or resizing it with learned potentials"}, "values": {"sites": {"Au1": {"Vzz_1e21_V_per_m2": 12.2, "asymmetry": 0.3, "Vzz_axis": "towards a neighbouring P", "isotope": "197Au", "quadrupole_coupling_size_MHz": 162, "highest_NQR_line_MHz": 82.2}, "Au2": {"Vzz_1e21_V_per_m2": 16.0, "asymmetry": 0.82, "Vzz_axis": "at 80° to its shortest bond (to P)", "isotope": "197Au", "quadrupole_coupling_size_MHz": 211, "highest_NQR_line_MHz": 117}, "Ge": {"Vzz_1e21_V_per_m2": -3.92, "asymmetry": 0.7, "isotope": "73Ge", "quadrupole_coupling_size_MHz": 18.6, "highest_NQR_line_MHz": 2.97}, "P1": {"Vzz_1e21_V_per_m2": 5.73, "asymmetry": 0.84}, "P2": {"Vzz_1e21_V_per_m2": -5.31, "asymmetry": 0.25}, "P3": {"Vzz_1e21_V_per_m2": -5.13, "asymmetry": 0.6}, "P4": {"Vzz_1e21_V_per_m2": -6.98, "asymmetry": 0.75}}}, "ground_state": {"method": "r²SCAN", "program": "dft", "energy_above_hull_meV_per_atom": 23, "magnetic_order": "none"}, "notes_on_the_results": {"notes": ["By Löwdin's projections in the DFT code, Au1's d orbitals hold 9.61 electrons, and dxy + dx²−y² − (dxz + dyz)/2 − dz² is +0.02, with z along the axis of Vzz; Au2's d orbitals hold 9.63 electrons, and dxy + dx²−y² − (dxz + dyz)/2 − dz² is −0.01, with z along the axis of Vzz. These counts move charge from anions to cations, so they compare only between sites with like neighbours, and to about 0.03 electron. A positive imbalance makes Vzz more positive, but uneven p orbitals, which aren't counted, often outweigh it.", "The gradient at Au1 and Au2 is less sure than the known error says. Those of linear gold(I) were 11 to 38% too small, and those of square-planar gold(III) up to 1.9 mm/s off, most of all where the measured one is near zero.", "Where the asymmetry is near 1, Vzz's sign and axis say little."]}, "run_times": {"this_property": ["r²SCAN single point with electric field gradients (22 atoms, 500 k-points): 54 s on 16 vCPUs (Intel Xeon).", "r²SCAN single point with electric field gradients on a coarser k-mesh as a check (22 atoms, 256 k-points): 93 s on 4 vCPUs (Intel Xeon).", "r²SCAN single point (22 atoms, 256 k-points): 37 s on 16 vCPUs (AMD EPYC).", "Together these used 30 vCPU-minutes."]}}